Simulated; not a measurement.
{"formula": "Ca3BiBr3", "space_group": "Pm-3m", "property": "electric field gradients and quadrupole couplings", "method": {"name": "r²SCAN+rVV10", "program": "dft", "known_error": "In our tests on 74 crystals, 83 quadrupole couplings of various elements lay typically 10% from the measured ones, and within 25% four times in five, though small ones can be far off."}, "notes": ["The gradients are for atoms at rest. Vzz is the tensor's principal value of largest size. A coupling is the size of eQVzz/h, for the isotope's tabulated quadrupole moment Q (Stone, IAEA, INDC(NDS)-0833, 2021).", "Spin–orbit coupling is left out, which can move the gradients at and beside Bi. In our tests it moved some heavy elements' by next to nothing, and Bi's in Bi₂Se₃ by over half.", "The remaining notes are on the crystal's structure and ground state.", "Without spin–orbit coupling, the gap in r²SCAN+rVV10 of a compound of Pb, Bi or Po can be far wider than the real one, as it is in PbTe and Bi₂Te₃.", "With spin–orbit coupling a gap in r²SCAN+rVV10 is usually too narrow, so it needn't be nearer the real one than the gap without."], "structure": {"cell": {"a": 6.11}, "sites": [["Ca", "3c", 0, 0.5, 0.5], ["Bi", "1b", 0.5, 0.5, 0.5], ["Br", "3d", 0.5, 0, 0]], "relaxed_in": "r²SCAN+rVV10", "starting_structure": "a calculated one, made by putting other elements into a structure from the Materials Project or the Crystallography Open Database and relaxing it with the learned potential PET-OMat"}, "values": {"sites": {"Ca": {"Vzz_1e21_V_per_m2": -4.33, "asymmetry": 0.0, "isotope": "43Ca", "quadrupole_coupling_size_MHz": 4.27, "highest_NQR_line_MHz": 0.916}, "Bi": {"Vzz_1e21_V_per_m2": 0.0}, "Br": {"Vzz_1e21_V_per_m2": -12.5, "asymmetry": 0.0, "Vzz_axis": "along ⟨100⟩", "isotope": "79Br", "quadrupole_coupling_size_MHz": 93.1, "highest_NQR_line_MHz": 46.5}}}, "ground_state": {"method": "r²SCAN+rVV10", "program": "dft", "energy_above_hull_meV_per_atom": 19, "magnetic_order": "none"}, "notes_on_the_results": {"notes": ["Among the atoms of Br, Vzz lies along 3 different directions.", "By Löwdin's projections, Br's p orbital along the axis of Vzz holds 1.91 electrons, and the two across it 1.80 each on average. These counts move charge from anions to cations, so they compare only between sites with like neighbours, and to about 0.03 electron. In our tests an imbalance of under 0.2 electron followed the gradient poorly."]}, "run_times": {"this_property": ["r²SCAN+rVV10 single point with electric field gradients (7 atoms, 256 k-points): 5 s on 4 vCPUs (AMD EPYC).", "r²SCAN+rVV10 single point (7 atoms, 256 k-points): 10 s on 4 vCPUs (Intel Xeon).", "Together these used 60 vCPU-seconds."]}}